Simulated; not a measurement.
{"formula": "Ce5Y3N8", "space_group": "R-3m", "property": "magnetic ground state among collinear orders", "method": {"name": "r²SCAN", "program": "dft", "known_error": "On compounds of Ce, Yb and the actinides in our tests, it told rightly whether a magnet has a net moment or is an antiferromagnet in 29 of 41, and gave moments to 30 of 43 that have no magnetic order. Its competing phases and elements may have used any of our builds. Put on one zero, their energies agreed within 0.13 meV per atom in nine of ten, but about one magnetic run in fifty ended in another state."}, "notes": ["The moments are spins alone, and a site's is that within a sphere whose radius is about 0.4 of its atom's shortest bond.", "A label such as Ce1 counts that element's sites, in the structure's order.", "r²SCAN leaves the 4f electron of trivalent Ce at the Fermi level, which can make an insulator a metal. A partly filled 4f shell has several states in r²SCAN, and a calculation can end in one that is up to 0.1 eV per atom above the lowest.", "r²SCAN can give a metal moments that are too large, or that the real one lacks, and can choose the wrong order.", "The moment on Ce is the spin alone, without the orbital moment, which opposes the spin and is usually larger."], "caution": "Some of these results are doubtful; see the notes after them.", "values": {"magnetic_order": "antiferromagnetic", "kind_of_order_is_decided_in_this_method": false, "net_moment_μB_per_formula_unit": 0.0, "site_moments_μB": {"Ce1": [0.52, -0.52], "Ce2": [0.54, -0.54], "Ce3": [0.58, -0.58], "N1": [0.03, -0.03], "N2": [0.03, -0.03]}, "list_of_orders": [{"order": "parallel spins", "energy_meV_per_magnetic_atom": 0}, {"order": "the ground state's order (spins opposed in none of the Ce2–Ce3 pairs at 3.54 Å, half of the Ce1–Ce3 pairs at 3.55 Å and half of the Ce1–Ce2 pairs at 5.01 Å)", "energy_meV_per_magnetic_atom": 1.9}, {"order": "spins opposed in none of the Ce2–Ce3 pairs at 3.54 Å, all of the Ce1–Ce3 pairs at 3.55 Å and all of the Ce1–Ce2 pairs at 5.01 Å", "energy_meV_per_magnetic_atom": 6.3}]}, "structure": {"cell": {"a": 7.084, "c": 17.394}, "sites": [["Ce", "3a", 0, 0, 0], ["Ce", "3b", 0, 0, 0.5], ["Ce", "9d", 0.5, 0, 0.5], ["Y", "9e", 0.5, 0, 0], ["N", "6c", 0, 0, 0.2512], ["N", "18h", 0.1652, 0.8348, 0.585]], "relaxed_in": "r²SCAN", "starting_structure": "a calculated one from the Alexandria database"}, "ground_state": {"method": "r²SCAN", "program": "dft", "energy_above_hull_meV_per_atom": 18}, "notes_on_the_results": {"notes": ["By their coarse meshes of k-points, the list's energies can be several meV off.", "The magnetic order is undecided, since the lowest states are too close to rank with confidence. One of them has a net moment of 3.3 μB per formula unit, and the values are for another. Spins are opposed in half of the Ce1–Ce3 pairs at 3.55 Å and in half of the Ce1–Ce2 pairs at 5.01 Å. The spins form (001) layers 2.9 Å apart, two up and two down. The pairs that N bridges at over 140° are Ce–N–Ce at 5.01 Å (178°), half opposed.", "This is the lowest state found from 16 collinear starts. The list's distances and energies, per Ce, are from rougher runs with fewer k-points, on the structure relaxed from parallel spins. With the full k-points, and relaxed only where that promised a gain, this state lies 1.2 meV per Ce below parallel spins. Relaxing this order promised next to no gain, so its structure is the one to which the parallel start relaxed. The list leaves out further states, from +6.6 up."]}}